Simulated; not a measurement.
{"formula": "C15H13KN2OS2", "space_group": "P-1", "property": "electric field gradients and quadrupole couplings", "method": {"name": "r²SCAN+rVV10", "program": "dft", "known_error": "In our tests on 74 crystals, 83 quadrupole couplings of various elements lay typically 10% from the measured ones, and within 25% four times in five, though small ones can be far off."}, "notes": ["The gradients are for atoms at rest. Vzz is the tensor's principal value of largest size. A coupling is the size of eQVzz/h, for the isotope's tabulated quadrupole moment Q (Stone, IAEA, INDC(NDS)-0833, 2021). A site's number counts its element's sites in the structure's order.", "Our tests had no ²H, and no ¹⁴N in a molecule. Where water or a CH₃, NH₃ or NH₄ group turns, a measured coupling is an average, and can be far smaller.", "The remaining notes are on the crystal's structure and ground state.", "The gap in r²SCAN+rVV10 is typically 20 to 30% too narrow, by our tests."], "caution": "Some of these results are doubtful; see the notes after them.", "values": {"sites": {"K": {"Vzz_1e21_V_per_m2": 1.6, "asymmetry": 0.78, "isotope": "39K", "quadrupole_coupling_size_MHz": 2.33, "highest_NQR_line_MHz": 1.28}, "C1": {"Vzz_1e21_V_per_m2": 2.37, "asymmetry": 0.69}, "C2": {"Vzz_1e21_V_per_m2": 2.92, "asymmetry": 0.1}, "C3": {"Vzz_1e21_V_per_m2": 2.68, "asymmetry": 0.42}, "C4": {"Vzz_1e21_V_per_m2": 2.42, "asymmetry": 0.64}, "C5": {"Vzz_1e21_V_per_m2": 3.72, "asymmetry": 0.16}, "C6": {"Vzz_1e21_V_per_m2": 3.28, "asymmetry": 0.47}, "C7": {"Vzz_1e21_V_per_m2": 2.78, "asymmetry": 0.1}, "C8": {"Vzz_1e21_V_per_m2": 2.97, "asymmetry": 0.36}, "C9": {"Vzz_1e21_V_per_m2": 3.07, "asymmetry": 0.44}, "C10": {"Vzz_1e21_V_per_m2": 2.93, "asymmetry": 0.18}, "C11": {"Vzz_1e21_V_per_m2": 2.75, "asymmetry": 0.25}, "C12": {"Vzz_1e21_V_per_m2": 3.72, "asymmetry": 0.16}, "C13": {"Vzz_1e21_V_per_m2": 0.61, "asymmetry": 0.22}, "C14": {"Vzz_1e21_V_per_m2": 4.96, "asymmetry": 0.23}, "C15": {"Vzz_1e21_V_per_m2": -3.05, "asymmetry": 0.65}, "O": {"Vzz_1e21_V_per_m2": 16.3, "asymmetry": 0.42, "isotope": "17O", "quadrupole_coupling_size_MHz": 10.1, "highest_NQR_line_MHz": 2.94}, "N1": {"Vzz_1e21_V_per_m2": -9.68, "asymmetry": 0.24, "Vzz_axis": "at 57° to its shortest bond (to C)", "isotope": "14N", "quadrupole_coupling_size_MHz": 4.79, "highest_NQR_line_MHz": 3.88}, "N2": {"Vzz_1e21_V_per_m2": -9.74, "asymmetry": 0.24, "Vzz_axis": "at 57° to its shortest bond (to C)", "isotope": "14N", "quadrupole_coupling_size_MHz": 4.81, "highest_NQR_line_MHz": 3.91}, "H1": {"Vzz_1e21_V_per_m2": 2.78, "asymmetry": 0.02, "isotope": "2H", "quadrupole_coupling_size_MHz": 0.192, "highest_NQR_line_MHz": 0.145}, "H2": {"Vzz_1e21_V_per_m2": 2.78, "asymmetry": 0.03, "isotope": "2H", "quadrupole_coupling_size_MHz": 0.192, "highest_NQR_line_MHz": 0.146}, "H3": {"Vzz_1e21_V_per_m2": 2.83, "asymmetry": 0.07, "isotope": "2H", "quadrupole_coupling_size_MHz": 0.195, "highest_NQR_line_MHz": 0.15}, "H4": {"Vzz_1e21_V_per_m2": 2.75, "asymmetry": 0.07, "isotope": "2H", "quadrupole_coupling_size_MHz": 0.19, "highest_NQR_line_MHz": 0.146}, "H5": {"Vzz_1e21_V_per_m2": 2.79, "asymmetry": 0.04, "isotope": "2H", "quadrupole_coupling_size_MHz": 0.193, "highest_NQR_line_MHz": 0.146}, "H6": {"Vzz_1e21_V_per_m2": 2.68, "asymmetry": 0.07, "isotope": "2H", "quadrupole_coupling_size_MHz": 0.185, "highest_NQR_line_MHz": 0.142}, "H7": {"Vzz_1e21_V_per_m2": 2.81, "asymmetry": 0.08, "isotope": "2H", "quadrupole_coupling_size_MHz": 0.194, "highest_NQR_line_MHz": 0.149}, "H8": {"Vzz_1e21_V_per_m2": 2.84, "asymmetry": 0.07, "isotope": "2H", "quadrupole_coupling_size_MHz": 0.196, "highest_NQR_line_MHz": 0.15}, "H9": {"Vzz_1e21_V_per_m2": 2.91, "asymmetry": 0.06, "isotope": "2H", "quadrupole_coupling_size_MHz": 0.201, "highest_NQR_line_MHz": 0.154}, "H10": {"Vzz_1e21_V_per_m2": 2.92, "asymmetry": 0.07, "isotope": "2H", "quadrupole_coupling_size_MHz": 0.202, "highest_NQR_line_MHz": 0.155}, "H11": {"Vzz_1e21_V_per_m2": 2.74, "asymmetry": 0.07, "isotope": "2H", "quadrupole_coupling_size_MHz": 0.189, "highest_NQR_line_MHz": 0.145}, "H12": {"Vzz_1e21_V_per_m2": 2.79, "asymmetry": 0.03, "isotope": "2H", "quadrupole_coupling_size_MHz": 0.193, "highest_NQR_line_MHz": 0.146}, "H13": {"Vzz_1e21_V_per_m2": 2.6, "asymmetry": 0.07, "isotope": "2H", "quadrupole_coupling_size_MHz": 0.18, "highest_NQR_line_MHz": 0.138}, "S1": {"Vzz_1e21_V_per_m2": 18.9, "asymmetry": 0.87, "isotope": "33S", "quadrupole_coupling_size_MHz": 31.8, "highest_NQR_line_MHz": 17.8}, "S2": {"Vzz_1e21_V_per_m2": 19.1, "asymmetry": 0.89, "isotope": "33S", "quadrupole_coupling_size_MHz": 32.0, "highest_NQR_line_MHz": 18.0}}}, "structure": {"cell": {"a": 6.578, "b": 10.403, "c": 12.139, "alpha": 65, "beta": 91.43, "gamma": 79.62}, "sites": [["K", "2i", 0.1929, 0.4422, 0.1518], ["C", "2i", 0.241, 0.2652, 0.4923], ["C", "2i", 0.2482, 0.2439, 0.6159], ["C", "2i", 0.2585, 0.103, 0.7125], ["C", "2i", 0.2399, 0.1421, 0.466], ["C", "2i", 0.252, 0.3648, 0.6395], ["C", "2i", 0.2308, 0.0486, 0.326], ["C", "2i", 0.2568, 0.0032, 0.565], ["C", "2i", 0.2665, 0.9864, 0.688], ["C", "2i", 0.2491, 0.5057, 0.4253], ["C", "2i", 0.2542, 0.4964, 0.5439], ["C", "2i", 0.2497, 0.9069, 0.4174], ["C", "2i", 0.263, 0.8842, 0.5376], ["C", "2i", 0.2328, 0.862, 0.1224], ["C", "2i", 0.3221, 0.8151, 0.0288], ["C", "2i", 0.3751, 0.3857, 0.9147], ["O", "2i", 0.4217, 0.6628, 0.0895], ["N", "2i", 0.2267, 0.1629, 0.3483], ["N", "2i", 0.2409, 0.3956, 0.399], ["H", "2i", 0.1171, 0.8001, 0.1677], ["H", "2i", 0.1577, 0.9768, 0.077], ["H", "2i", 0.2645, 0.0918, 0.8057], ["H", "2i", 0.2203, 0.0697, 0.2301], ["H", "2i", 0.253, 0.3524, 0.7328], ["H", "2i", 0.1999, 0.8226, 0.9622], ["H", "2i", 0.2528, 0.6081, 0.348], ["H", "2i", 0.2811, 0.878, 0.7609], ["H", "2i", 0.2597, 0.5905, 0.5601], ["H", "2i", 0.2524, 0.8185, 0.3921], ["H", "2i", 0.2792, 0.7767, 0.6124], ["H", "2i", 0.3562, 0.8485, 0.1908], ["H", "2i", 0.4365, 0.8766, 0.9816], ["S", "2i", 0.2139, 0.2705, 0.9782], ["S", "2i", 0.3009, 0.5686, 0.8485]], "relaxed_in": "r²SCAN+rVV10", "starting_structure": "a measured one from the Crystallography Open Database"}, "ground_state": {"method": "r²SCAN+rVV10", "program": "dft", "energy_above_hull_meV_per_atom": 190, "magnetic_order": "none"}, "notes_on_the_results": {"notes": ["By Löwdin's projections, N1's p orbital along the axis of Vzz holds 1.62 electrons, and the two across it 1.15 each on average; N2's p orbital along the axis of Vzz holds 1.62 electrons, and the two across it 1.15 each on average. These counts move charge from anions to cations, so they compare only between sites with like neighbours, and to about 0.03 electron. In our tests such counts followed large changes of a gradient, but not always those of about 10%.", "Where the asymmetry is near 1, Vzz's sign and axis say little."]}, "run_times": {"this_property": ["r²SCAN+rVV10 single point with electric field gradients (68 atoms, 72 k-points): 33 s on 16 vCPUs (AMD EPYC).", "r²SCAN+rVV10 single point (68 atoms, 72 k-points): 56 s on 16 vCPUs (AMD EPYC).", "Together these used 24 vCPU-minutes."]}}